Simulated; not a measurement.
{"material": "amorphous W₅₇Cu₄₃", "nominal_atomic_percent": {"Cu": 43.0, "W": 57.0}, "how_its_cells_were_made": "The learned potential PET-MAD-S 1.6 cooled 6 melts of about 100 atoms (starting temperature 2400 to 2600 K) at 19 to 58 K/ps, with its pressure corrected to DFT's, to 45% of their starting temperature, and then to 300 K in a few ps. VASP, in r²SCAN at one k-point, without spin, then relaxed each glass's atoms and volume at 0 K. So fast a quench leaves more disorder than a real glass has, and the composition may really crystallise or unmix.", "caution": "Some of these results are doubtful; see the notes after them.", "cell": "Number 2 of 6. One cell's values scatter about the glass's.", "atoms_in_the_cell": {"Cu": 44, "W": 58}, "structure": {"method": "A learned potential's quench, relaxed in r²SCAN by VASP.", "cubic_cell_side_angstrom": 11.367, "positions_angstrom": {"Cu": [[10.62, 2.32, 2.59], [7.15, 4.6, 6.26], [11.0, 6.34, 10.71], [0.16, 7.56, 6.23], [7.33, 1.16, 0.58], [0.75, 10.2, 7.78], [3.85, 6.39, 0.1], [9.77, 1.78, 9.98], [0.99, 10.94, 0.93], [1.64, 3.0, 2.18], [10.89, 6.87, 1.7], [4.67, 3.75, 5.65], [0.45, 5.25, 5.61], [0.26, 2.09, 0.28], [3.3, 10.73, 0.14], [6.85, 3.84, 1.2], [3.1, 1.04, 2.02], [0.56, 2.86, 4.62], [9.65, 0.1, 3.1], [10.91, 4.4, 0.68], [6.56, 4.26, 3.81], [9.15, 2.87, 0.75], [3.52, 5.91, 9.13], [4.65, 4.51, 2.31], [0.75, 2.59, 8.98], [3.56, 3.28, 0.66], [4.64, 0.22, 9.07], [5.18, 5.04, 7.69], [8.55, 7.74, 2.03], [11.0, 3.36, 6.88], [2.02, 3.35, 6.52], [0.31, 0.26, 10.03], [2.5, 1.59, 10.76], [5.17, 11.08, 2.12], [5.9, 0.14, 6.92], [7.63, 2.94, 10.35], [2.85, 2.23, 4.3], [1.36, 9.52, 10.07], [5.15, 2.06, 3.91], [1.79, 7.08, 10.18], [2.24, 0.67, 8.57], [5.39, 2.06, 1.65], [5.85, 10.8, 11.01], [5.22, 1.91, 10.63]], "W": [[2.84, 9.81, 2.75], [8.04, 2.24, 3.08], [3.76, 8.32, 5.02], [3.87, 6.99, 2.62], [4.65, 7.63, 7.53], [6.06, 2.61, 8.16], [1.36, 7.23, 3.72], [1.42, 0.73, 6.04], [6.61, 9.47, 8.59], [9.57, 5.73, 7.06], [8.33, 11.14, 6.79], [2.65, 4.93, 4.03], [1.88, 8.24, 1.01], [10.34, 8.86, 0.11], [1.89, 4.35, 10.48], [8.75, 7.34, 9.31], [0.96, 0.36, 3.49], [2.92, 5.74, 6.49], [3.88, 8.82, 9.84], [3.63, 10.26, 7.14], [7.04, 2.19, 5.56], [7.74, 8.9, 11.06], [2.2, 8.01, 7.73], [6.29, 6.41, 1.5], [10.15, 7.03, 4.23], [5.42, 4.5, 10.47], [10.59, 10.3, 5.51], [5.91, 8.76, 3.23], [7.59, 0.48, 9.24], [1.58, 9.52, 5.24], [10.09, 4.34, 9.35], [0.9, 5.4, 8.25], [9.69, 11.29, 0.45], [3.43, 3.26, 8.71], [9.25, 4.06, 4.86], [1.83, 5.57, 1.43], [5.21, 6.24, 5.02], [11.35, 4.8, 3.17], [8.58, 9.29, 4.21], [11.14, 7.88, 8.68], [6.93, 0.04, 4.17], [3.88, 1.55, 6.7], [8.41, 5.77, 0.02], [8.64, 2.8, 7.66], [4.11, 11.08, 4.66], [10.56, 0.91, 7.68], [11.13, 9.35, 2.75], [8.8, 5.03, 2.5], [9.63, 10.13, 9.1], [6.33, 9.16, 5.84], [7.68, 10.27, 1.85], [9.0, 8.46, 6.74], [7.0, 6.94, 7.19], [9.82, 1.53, 5.19], [5.95, 7.01, 9.95], [7.49, 4.95, 8.87], [4.91, 8.73, 0.81], [7.69, 6.64, 4.49]]}}, "density": {"method": "The volume that VASP's r²SCAN gave after the learned potential's quench.", "known_error": "Against 31 measured amorphous metals it was 3% high on average, and its root-mean-square error in a change was 9%.", "g_per_cm3": 15.2}, "resistivity": {"method": "Calculated by the Kubo–Greenwood formula, in r²SCAN without spin, by our plane-wave PAW DFT code, at 500 eV on a shifted 3×3×3 mesh. The formula's delta function is broadened to a half-width of 0.1 eV at 1/e of its height. The conductivity is averaged over the axes. The structure is VASP's relaxed one, with no thermal motion, so the temperature enters only by the Fermi function. Spin–orbit coupling, localisation beyond the cell, and a real sample's impurities, voids and surfaces are left out.", "known_error": "It narrowly missed our bar on 93 measured amorphous metals with under 40% of Mn, Fe and Co. It was about 10% low on average, and the root-mean-square error of the logarithm was 26% (32% among films), against 53% for one constant. By a split made afterwards, the 71 that are based on transition metals give 21% against 28%, with 83% of clearly different pairs in the right order, where our bar is 85%. All ten that measure over 300 µΩ cm came out at 0.4 to 0.7 of that. Only one of the 93 held nitrogen, and none was a boride or phosphide of an early transition metal.", "cautions": ["Some of these results are doubtful; see the notes after them."], "at_300_k_microohm_cm": 150.0, "at_other_broadenings_microohm_cm": {"0.05 eV": 155.0, "0.2 eV": 139.0, "0.4 eV": 135.0}, "notes_on_the_results": {"cautions": ["In this cell, Bragg reflections are stronger than in most of our glasses, and such partial order can lower the resistivity.", "In this cell, the program found no broadening at which the conductivity is level at 300 K.", "Among the checked alloys that were calculated at 100 to 200 µΩ cm, one constant did as well as this method (22%), so a small difference from another such alloy may not be real."]}}, "density_of_states": {"method": "Our sums over the same levels, in r²SCAN without spin, by our plane-wave PAW DFT code, each broadened by exp(−x²/s²) with s = 0.15 eV, and counting both spins.", "known_error": "It wasn't checked against measurements. A measured Sommerfeld coefficient is larger than the bare one, by the electrons' coupling to vibrations and spins.", "at_the_fermi_level_per_ev_and_atom": 0.57}, "notes_on_the_results": {"caution": ["Some or all of this alloy's cells have partly unmixed, into domains about as wide as a cell. So the values can depend on the cell's size, and needn't be a uniform glass's."]}, "run_times": ["r²SCAN ground state and Kubo–Greenwood sums in our DFT code (102 atoms): 318 s on 16 vCPUs (AMD EPYC)."]}